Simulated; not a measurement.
{"formula": "Hf2CuAs", "space_group": "P2_1/m", "property": "orbital make-up of the electronic states", "method": {"name": "r²SCAN, with Löwdin's projections of the states", "program": "our DFT code", "known_error": "In our tests on 61 crystals, our DFT code and VASP agreed within 0.05 eV on a centre and 1 point on a share nine times in ten, but another choice of orbitals often changes a share by 10 to 60% of itself, and typically moves a centre by 0.1 eV, or by 0.3 for an early metal's d and 0.7 for a metal's p."}, "notes": ["Our DFT code projects the states on free atoms' orbitals, made orthogonal by Löwdin's method, and our own script averages over energy, so counts and shares are approximate.", "A shell's centre is the mean energy of the middle 80% of its filled states, over all its element's atoms, and its marks are the means around their 10% and 90% points. Its count includes its share of the bonds, so a formally empty shell has one too.", "Energies are from the Fermi level, and states are counted down to −12 eV, or −17 for Hf 5d, As 4s and As 4p. A shell may have gaps between its marks, so its centre is a mean and needn't be a level. Weight in a distant band can pull a mark far out, and the centre too.", "Densities of states are of both spins, and are converged to about 5%, except beside narrow peaks and in dips. Those at the Fermi level are averaged over about 0.1 eV, so beside a steep edge they take in its tail.", "The rest of the states lies in shells that aren't named, such as most elements' outer s, or in no orbital, as between the atoms. Most metals' empty p shells aren't projected on, so their neighbours' counts and shares take in part of that weight.", "These states are calculated without spin–orbit coupling, which would split Hf 5d."], "values": {"filled_shells": {"Hf 5d": {"electrons_per_atom": 3.2, "centre_eV": -2.26, "lower_mark_eV": -6.6, "upper_mark_eV": -0.4}, "Cu 3d": {"electrons_per_atom": 9.6, "centre_eV": -3.84, "lower_mark_eV": -4.8, "upper_mark_eV": -2.7}, "As 4s": {"electrons_per_atom": 1.5, "centre_eV": -12.44, "lower_mark_eV": -13.1, "upper_mark_eV": -7.9}, "As 4p": {"electrons_per_atom": 3.8, "centre_eV": -4.53, "lower_mark_eV": -6.7, "upper_mark_eV": -1.9}}, "states_at_the_fermi_level_per_eV_per_atom": 0.52, "mean_states_per_eV_per_atom_in_ranges_from_the_fermi_level": {"−1.5 to 0 eV": 0.66, "−0.3 to 0 eV": 0.56, "0 to 0.3 eV": 0.49, "0 to 1.5 eV": 0.38}, "shares_at_the_fermi_level_percent": {"Hf 5d": 80, "Cu 3d": 7, "As 4p": 4, "the rest": 8}, "states_at_the_fermi_level_per_eV_per_atom_of_its_element": {"Hf 5d": 0.83, "Cu 3d": 0.15, "As 4s": 0.009, "As 4p": 0.074}}, "structure": {"cell": {"a": 5.305, "b": 3.677, "c": 7.597, "beta": 110.33}, "sites": [["Hf", "2e", 0.2155, 0.25, 0.4239], ["Hf", "2e", 0.7282, 0.25, 0.9291], ["Cu", "2e", 0.1329, 0.25, 0.7898], ["As", "2e", 0.6331, 0.25, 0.2904]], "relaxed_in": "r²SCAN", "starting_structure": "a calculated one from the Alexandria database"}, "ground_state": {"method": "r²SCAN", "program": "our DFT code", "energy_above_hull_meV_per_atom": 9, "magnetic_order": "none"}, "notes_on_the_results": {"notes": ["Within 1.5 eV of the Fermi level the density of states, per eV and atom and averaged over about 0.1 eV, is highest (0.91) at −0.90 eV. It stays above half of that from −1.38 to +0.28 eV. Within 1.5 eV of the Fermi level it is lowest (0.23) at +1.20 eV."]}, "run_times": {"this_property": ["Our DFT code, r²SCAN single point with density of states (8 atoms, 350 k-points, 2,106-point k-mesh for the density of states): 50 s on 16 vCPUs (AMD EPYC)."]}}